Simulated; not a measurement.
{"formula": "Ta2FeCo9", "space_group": "P4/mmm", "property": "plasma frequency and Fermi velocity", "method": {"name": "r²SCAN", "program": "The DFT code and BoltzTraP2 26.3.1", "known_error": "In our tests on 28 metals, its plasma frequencies missed the measured ones by 13% in the median and were mostly too high, most of all in the magnets Fe and FeSn, at 1.7 and 2.6 times the measured."}, "notes": ["BoltzTraP2 interpolated the bands from 355 irreducible k-points. The sums over the Fermi surface are at 300 K, without spin–orbit coupling. The plasma frequency is Drude's, unscreened. All electrons are taken to have one mean free path λ, which isn't calculated. Correlations that make electrons heavier are left out.", "These are the figures of the magnetic order that is given, and can change much with that order.", "The remaining notes are on the crystal's structure and ground state.", "r²SCAN puts the magnetic metals Cr, Fe and Co too low in energy beside many of their compounds, so one that has been made can seem unstable, most of all where that element is among its competing phases.", "r²SCAN can give a metal moments that are too large, or that the real one lacks, and can choose the wrong order."], "values": {"plasma_frequency_eV": 3.34, "rms_fermi_velocity_1e5_m_per_s": 3.36, "resistivity_times_mean_free_path_1e-16_ohm_m2": 16.8, "lowest_plasma_frequency_eV": 2.67, "highest_plasma_frequency_eV": 3.63, "resistivity_times_mean_free_path_along_best_axis_1e-16_ohm_m2": 13.6, "resistivity_times_mean_free_path_along_worst_axis_1e-16_ohm_m2": 31.5, "spin_polarisation_of_current_percent": -29}, "structure": {"cell": {"a": 3.59, "c": 10.859}, "sites": [["Ta", "2g", 0, 0, 0.3349], ["Fe", "1a", 0, 0, 0], ["Co", "1c", 0.5, 0.5, 0], ["Co", "2e", 0, 0.5, 0.5], ["Co", "2h", 0.5, 0.5, 0.3317], ["Co", "4i", 0, 0.5, 0.1574]], "relaxed_in": "r²SCAN", "starting_structure": "a calculated one from the Alexandria database"}, "ground_state": {"method": "r²SCAN", "program": "dft", "energy_above_hull_meV_per_atom": 64, "magnetic_order": "ferromagnetic"}, "notes_on_the_results": {"notes": ["The plasma frequency is 3.63 eV in the ab plane and 2.67 along c, with a root mean square of 3.34.", "The resistivity times λ is 13.6 × 10⁻¹⁶ Ω m² in the ab plane and 31.5 along c, with a harmonic mean of 16.8.", "The mean plasma frequency is 1.99 eV for the majority spin and 2.68 eV for the minority spin, which add in squares. In these sums the two spins have 0.05 and 0.39 states per eV and atom, with root-mean-square velocities of 5.78 and 2.88 × 10⁵ m/s. With one relaxation time, the current's spin polarisation is 29%, in favour of the minority spin."]}, "run_times": {"this_property": ["r²SCAN single point with band energies, 5 runs (12 atoms, 588 k-points, spin-polarised): from 15 s (bands at 60 k-points) to 55 s (bands at 320 k-points) on 16 vCPUs, summing to 2.8 min.", "BoltzTraP2, band interpolation and Boltzmann transport, 3 runs (12 atoms, 22 bands): from 8 s (60 irreducible k-points) to 9 s (355 irreducible k-points) on 4 vCPUs (Intel Xeon), summing to 26 s.", "Together these used 46 vCPU-minutes."]}}